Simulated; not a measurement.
{"material": "amorphous Sb₂₄S₇₆", "family": "infrared chalcogenide glasses", "design": {"base": "S", "second": "Sb", "second_percent": 24, "third": null, "third_percent": 0, "fourth": null, "fourth_percent": 0}, "nominal_atomic_percent": {"S": 76.0, "Sb": 24.0}, "method": "A learned potential (a NEP) made 4 melts of about 100 atoms at 1400 K. The DFT code then cooled them on r²SCAN+rVV10's own forces, from 1200 to 300 K at 14 K/ps under 0.3 GPa, at Γ, with large-core PAW datasets, a cutoff of 300 eV, a smearing of 0.15 eV, steps of 7 fs and a loose convergence of the electrons. It then relaxed the atoms and the volume at 0 K, with its usual datasets. The load was chosen to bring six trial glasses near their measured densities when a learned potential cooled them. So fast a quench leaves more disorder than a real glass has, and the composition may really crystallise or unmix. The DFT code calculated the cells in r²SCAN+rVV10 at Γ, without spin. A cell counts as relaxed if no force is over 0.15 eV/Å. A learned potential proposes how the ions follow a strain or a field, and directions in which it slides are pinned. That can leave one cell's modulus a fifth too high. The moduli are Voigt's averages, an upper bound. Neighbours are counted within 0.4 Å of the sum of their covalent radii but not across four-membered rings, and their means are over the atoms. The mean bond length averages each kind of bond's median. The formation energy is from the elements' crystals, in the same build and at the same cutoff but on their own k-meshes, with no correction. The electrons' responses are plain r²SCAN's. ε∞ and the Born charges are by perturbation theory, on a shifted 2×2×2 mesh. The spectrum is the DFT code's, of independent electrons on a 2×2×2 mesh, with the empty bands raised by HSE06's shift. Tauc's line is fitted where α is 100,000 to 400,000 per cm. The index is at 1550 nm, from that spectrum alone. The index leaves out the defects' absorption, below the Tauc gap or under 0.25 eV in r²SCAN. From that cut up to the foot of the range of Tauc's fit, or to 0.2 eV above the cut if that is higher, ε₂ is capped by a curve of Tauc's form, (1 − cut/E)², which is scaled to meet the spectrum there, so that ε₂ falls to zero with no step. That shape is a choice. The index's standard error holds the cut and the cap still. A nearly gapless cell's index can be a fifth from the others'. In plain r²SCAN the mean gap of the cells is 1.63 eV at Γ, but 1.56 eV on the spectrum's mesh, so a gap at Γ can overstate a cell's band gap.", "check_against_measurements": "None of these values has been checked against measurements.", "density_g_per_cm3": {"mean": 3.149, "standard_error": 0.009, "cells": 4}, "youngs_modulus_gpa": null, "refractive_index": {"mean": 2.406, "standard_error": 0.008, "cells": 4}, "static_dielectric_constant": {"mean": 9.75, "standard_error": 0.284, "cells": 4}, "tauc_gap_ev": {"mean": 2.12, "standard_error": 0.03, "cells": 4}, "mean_coordination": {"mean": 2.26, "standard_error": 0.008, "cells": 4}, "mean_bond_length_angstrom": {"mean": 2.334, "standard_error": 0.001, "cells": 4}, "formation_energy_ev_per_atom": {"mean": -0.092, "standard_error": 0.001, "cells": 4}, "reuss_lower_bound_on_youngs_modulus_gpa": null, "neighbours": {"S": {"S": {"number": 1.053, "median_distance_angstrom": 2.058}, "Sb": {"number": 0.961, "median_distance_angstrom": 2.486}}, "Sb": {"S": {"number": 3.042, "median_distance_angstrom": 2.486}}}, "spectrum": {"note": "Near and below the gap it includes the defect states that so fast a quench leaves. There one cell's transition can dominate, and so coarse a mesh can exaggerate it.", "photon_energy_ev": [1.1, 1.6, 2.1, 2.6, 3.1, 3.6, 4.1, 4.6, 5.1], "epsilon_2": [0.0, 0.0, 0.064, 1.128, 3.539, 5.795, 7.029, 7.755, 7.712]}, "each_cells_hse06_gap_between_levels_at_gamma_ev": [2.103, 2.205, 2.268, 2.083], "hse06_shift_of_the_spectrum_ev": 0.568, "each_cells_refractive_index": [2.393, 2.392, 2.421, 2.417], "notes_on_the_results": {"why_null": "Values of youngs_modulus_gpa and reuss_lower_bound_on_youngs_modulus_gpa that aren't known to be sound are left out.", "remarks": ["Cell 2 gave no elastic constants. They came out unstable, which this method's noise can cause.", "HSE06's highest filled and lowest empty levels at Γ may be a defect's.", "HSE06's shift is how much further apart it puts the six levels on each side of the gap, on average, than r²SCAN does.", "Tauc's line is fitted to the cells' mean r²SCAN spectrum of independent electrons, raised by HSE06's shift, where α is 100,000 to 400,000 cm⁻¹.", "The cells that have a spectrum have a mean density of 3.149 g/cm³.", "The index depends on the place and the shape of its cut. With a linear ramp from 0.2 eV below the cut to 0.2 eV above it, in place of the cap, it would be 2.408."]}, "run_times": ["melt and quench on a learned NEP in LAMMPS, and an anneal on PET-MAD-S 1.6, of which only 4 hot melts are used here, 6 runs (100 atoms): 1,241 to 1,599 s each on 4 vCPUs (AMD EPYC).", "r²SCAN+rVV10 dynamics in the DFT code, for one of a quench's four stages, 16 runs (100 atoms): 232 to 400 s each on one H100.", "r²SCAN+rVV10 relaxation, 4 runs (100 atoms): 52 to 102 s each on 8 vCPUs (Intel Xeon).", "r²SCAN optical spectrum and HSE06 levels in the DFT code, 4 runs (100 atoms): 67 to 159 s each on 16 vCPUs (AMD EPYC, Intel Xeon).", "r²SCAN+rVV10 elastic constants in the DFT code, with the ions' moves proposed by the learned potential PET-MAD-S 1.6, 3 runs (100 atoms): 157 to 206 s each on 16 vCPUs (AMD EPYC, Intel Xeon).", "r²SCAN response to a field in the DFT code, 4 runs (100 atoms): 14 to 21 s each on one H100.", "r²SCAN+rVV10 force constants in the DFT code, along moves proposed by the learned potential PET-MAD-S 1.6, 4 runs (100 atoms): 105 to 242 s each on 16 vCPUs (AMD EPYC, Intel Xeon).", "elastic constants in the DFT code, with no result: 215 s on 16 vCPUs (AMD EPYC)."]}